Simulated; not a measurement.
{"formula": "Y4PdPt2", "space_group": "R-3m", "property": "electric field gradients and quadrupole couplings", "method": {"name": "r²SCAN", "program": "our DFT code", "known_error": "These runs use's own PAW data, which differ from the ground state's."}, "notes": ["The gradients are for atoms at rest. Vzz is the tensor's principal value of largest size. A coupling is the size of eQVzz/h, for the isotope's tabulated quadrupole moment Q (Stone, IAEA, INDC(NDS)-0833, 2021). A site's number counts its element's sites in the structure's order.", "Spin–orbit coupling is left out, which can move the gradients at and beside Pt. In our tests it moved some heavy elements' by next to nothing, and Bi's in Bi₂Se₃ by over half.", "We haven't compared a gradient at Pt with measurement, so the known error doesn't cover it."], "caution": "Some of these results are doubtful; see the notes after them.", "structure": {"cell": {"a": 4.901, "c": 23.914}, "sites": [["Y", "6c", 0, 0, 0.1258], ["Y", "6c", 0, 0, 0.3758], ["Pd", "3a", 0, 0, 0], ["Pt", "6c", 0, 0, 0.2491]], "relaxed_in": "r²SCAN", "starting_structure": "a calculated one from the Alexandria database"}, "values": {"sites": {"Y1": {"Vzz_1e21_V_per_m2": -5.45, "asymmetry": 0.0}, "Y2": {"Vzz_1e21_V_per_m2": 5.68, "asymmetry": 0.0}, "Pd": {"Vzz_1e21_V_per_m2": 0.43, "asymmetry": 0.0, "isotope": "105Pd", "quadrupole_coupling_size_MHz": 6.92, "highest_NQR_line_MHz": 2.08}, "Pt": {"Vzz_1e21_V_per_m2": 0.84, "asymmetry": 0.0, "Vzz_axis": "along c (towards a neighbouring Y)"}}}, "ground_state": {"method": "r²SCAN", "program": "our DFT code", "energy_above_hull_meV_per_atom": 53, "magnetic_order": "none"}, "notes_on_the_results": {"notes": ["At Pt, a coarser mesh of k-points changes the gradient by 10%.", "By Löwdin's projections in our DFT code, Pt's d orbitals hold 9.00 electrons, and dxy + dx²−y² − (dxz + dyz)/2 − dz² is +0.01, with z along the axis of Vzz. These counts move charge from anions to cations, so they compare only between sites with like neighbours, and to about 0.03 electron. A positive imbalance makes Vzz more positive, but uneven p orbitals, which aren't counted, often outweigh it.", "The gradient at Pd and Pt is what is left of large parts that cancel. In our repeats of gradients over 0.3 × 10²¹ V/m² that passed our other checks, our DFT code's and VASP's sizes differed by over a quarter at 3 of 36 sites of Pd.", "At Y1, Y2 and Pd, a coarser mesh of k-points may change the gradient by up to a quarter, or by 0.04 × 10²¹ V/m² where it is small."]}, "run_times": {"this_property": ["Our DFT code, r²SCAN single point with electric field gradients (7 atoms, 2,704 k-points): 2.4 min on 4 vCPUs (Intel Xeon).", "Our DFT code, r²SCAN single point with electric field gradients on a coarser k-mesh as a check (7 atoms, 1,323 k-points): 47 s on 4 vCPUs (Intel Xeon).", "Our DFT code, r²SCAN single point (7 atoms, 500 k-points): 20 s on 4 vCPUs (Intel Xeon).", "Together these used 14 vCPU-minutes."]}}